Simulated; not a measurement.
{"formula": "C6H24Ba2N2NiO24", "space_group": "P-1", "property": "orbital make-up of the electronic states", "method": {"name": "r²SCAN+U+rVV10 (U = 2.4 eV on Ni), with Löwdin's projections of the states", "program": "our DFT code", "known_error": "In our tests on eleven compounds of Cr to Ni, VASP's U, which acts on other orbitals than our DFT code's, gave the d states 1 to 9 points more of the valence edge, in one made the lowest empty state another band's, and moved the d states' centre up by up to 0.4 eV and the anion's p down by up to 0.6 in the five where those were compared, while another choice of orbitals often changes a share by 10 to 60% of itself."}, "notes": ["Our DFT code projects the states on free atoms' orbitals, made orthogonal by Löwdin's method, and our own script averages over energy, so counts and shares are approximate.", "A shell's centre is the mean energy of the middle 80% of its filled states, over all its element's atoms, and its marks are the means around their 10% and 90% points. Its count includes its share of the bonds, so a formally empty shell has one too.", "What a shell has below the lowest energy that is counted, as in the 2s bands of N, O and F, is left out, so its count can be short.", "Energies are from the valence-band top, and states are counted down to −12 eV, or −17 for Ba 5p. A shell may have gaps between its marks, so its centre is a mean and needn't be a level. Weight in a distant band can pull a mark far out, and the centre too.", "The U lowers the filled states of the shell that it acts on and raises the empty ones, so these figures depend on its size.", "The shares of the highest filled and the lowest empty state are means over any states that are degenerate with them. Those within 0.3 eV can differ, since a flatter band nearby can outweigh that state.", "The rest of the states lies in shells that aren't named, such as most elements' outer s, or in no orbital, as between the atoms. Most metals' empty p shells aren't projected on, so their neighbours' counts and shares take in part of that weight.", "The empty d shell of Ba is projected on for the shares, and not for the counts.", "The d shell of Ba is wide enough to take in part of the neighbours' states, so its weight in the filled states can be too high.", "These states are calculated without spin–orbit coupling, which would split Ba 5p.", "The remaining notes are on the crystal's structure and ground state.", "In our tests on oxides of divalent Mn or Ni, the gap in r²SCAN with a U was mostly too narrow, by up to 1.8 eV.", "r²SCAN+U+rVV10 can choose the wrong magnetic order, or give one to a crystal that really has none."], "caution": "The crystal's structure or ground state is in some doubt; see the notes after the results.", "values": {"filled_shells": {"Ba 5p": {"electrons_per_atom": 6.0, "centre_eV": -10.17, "lower_mark_eV": -10.5, "upper_mark_eV": -8.3}, "Ni 3d": {"electrons_per_atom": 8.2, "centre_eV": -2.15, "lower_mark_eV": -5.0, "upper_mark_eV": -0.7}, "C 2p": {"electrons_per_atom": 2.2, "centre_eV": -5.52, "lower_mark_eV": -8.2, "upper_mark_eV": -2.1}, "O 2p": {"electrons_per_atom": 4.8, "centre_eV": -3.73, "lower_mark_eV": -8.0, "upper_mark_eV": -1.1}, "N 2p": {"electrons_per_atom": 1.8, "centre_eV": -8.21, "lower_mark_eV": -8.6, "upper_mark_eV": -7.3}, "H 1s": {"electrons_per_atom": 0.4, "centre_eV": -6.69, "lower_mark_eV": -8.6, "upper_mark_eV": -3.6}}, "shares_within_0.3_eV_of_the_valence_band_top_percent": {"O 2p": 71, "Ni 3d": 24, "C 2p": 1, "Ba 5d": 1, "the rest": 3}, "shares_within_0.3_eV_of_the_conduction_band_bottom_percent": {"O 2p": 55, "N 2p": 38, "H 1s": 2, "Ba 5d": 1, "the rest": 4}, "shares_of_the_highest_filled_state_percent": {"O 2p": 73, "Ni 3d": 23, "Ba 5d": 1, "C 2p": 1, "the rest": 3}, "shares_of_the_lowest_empty_state_percent": {"O 2p": 54, "N 2p": 38, "H 1s": 2, "Ba 5d": 2, "the rest": 4}, "other_spins_edge_below_the_valence_band_top_eV": 0.56, "other_spins_edge_above_the_conduction_band_bottom_eV": 0.0, "top_and_bottom_have_opposite_spins": false}, "structure": {"cell": {"a": 7.049, "b": 9.104, "c": 9.738, "alpha": 111.32, "beta": 103.71, "gamma": 96.35}, "sites": [["Ba", "2i", 0.2818, 0.1768, 0.525], ["Ni", "1a", 0, 0, 0], ["C", "2i", 0.299, 0.9072, 0.2013], ["C", "2i", 0.3153, 0.8242, 0.9201], ["C", "2i", 0.3151, 0.7792, 0.0547], ["O", "2i", 0.0643, 0.5537, 0.1637], ["O", "2i", 0.0909, 0.4321, 0.6653], ["O", "2i", 0.1111, 0.2642, 0.7762], ["O", "2i", 0.1424, 0.9138, 0.5934], ["O", "2i", 0.1734, 0.2229, 0.0475], ["O", "2i", 0.1784, 0.376, 0.3671], ["O", "2i", 0.1854, 0.0052, 0.1943], ["O", "2i", 0.1897, 0.9006, 0.8797], ["O", "2i", 0.3882, 0.6984, 0.5439], ["O", "2i", 0.3957, 0.9089, 0.3276], ["O", "2i", 0.44, 0.7769, 0.8484], ["O", "2i", 0.484, 0.5465, 0.2291], ["N", "2i", 0.0439, 0.382, 0.7602], ["H", "2i", 0.0632, 0.4267, 0.3599], ["H", "2i", 0.1419, 0.2485, 0.956], ["H", "2i", 0.1628, 0.923, 0.6998], ["H", "2i", 0.1787, 0.3279, 0.26], ["H", "2i", 0.2166, 0.831, 0.553], ["H", "2i", 0.1819, 0.6821, 0.0148], ["H", "2i", 0.3139, 0.2113, 0.0671], ["H", "2i", 0.3396, 0.5271, 0.2038], ["H", "2i", 0.3337, 0.5823, 0.4852], ["H", "2i", 0.4059, 0.721, 0.6534], ["H", "2i", 0.4438, 0.7282, 0.0834], ["H", "2i", 0.4818, 0.5587, 0.8001]], "relaxed_in": "r²SCAN+U+rVV10 (U = 2.4 eV on Ni)", "starting_structure": "a measured one from the Crystallography Open Database"}, "ground_state": {"method": "r²SCAN+U+rVV10", "program": "our DFT code", "energy_above_hull_meV_per_atom": 180, "magnetic_order": "ferromagnetic", "kind_of_order_is_decided_in_this_method": false}, "notes_on_the_results": {"notes": ["The highest energy at which Ba 5p holds most of the states is −9.89 eV, and the next band begins 0.65 eV above that.", "The remaining notes are on the crystal's structure and ground state.", "Its volume ends 6% smaller than in the measured structure from which it began. The calculation leaves out thermal and zero-point expansion.", "The magnetic order is undecided, since the lowest states are too close to rank with confidence. The spins lie 7.0 Å or more apart and hardly couple, so they would be paramagnetic at all but the lowest temperatures."]}, "run_times": {"this_property": ["Our DFT code, r²SCAN+U+rVV10 single point with density of states, 2 runs (59 atoms, 36 k-points, 441-point k-mesh for the density of states, spin-polarised): 8.3 to 8.4 min each on 16 vCPUs (Intel Xeon).", "Of these, the runs added for the analysis of the shells (methods run: r²SCAN+U+rVV10) used 2.2 vCPU-hours.", "Of these, the runs added for the analysis of the band edges (methods run: r²SCAN+U+rVV10) used 2.2 vCPU-hours.", "A calculation may also rest on runs that weren't added for it."]}}